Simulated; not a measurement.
{"formula": "Sr4Al6O12Se", "space_group": "I-43m", "property": "effective masses", "method": {"name": "r²SCAN without spin–orbit coupling or phonons, as the bare bands' conductivity masses, averaged over each edge's carriers at 300 K", "program": "The DFT code and BoltzTraP2 26.3.1", "known_error": "We have no test on bands as narrow as its holes', whose masses depend strongly on the functional, and whose real carriers often hop as small polarons, while in our tests the electrons' masses of 12 semiconductors were 8% off HSE06's."}, "notes": ["The distance to the next band is the least at one k-point, among the states within 0.1 eV of the edge.", "The remaining notes are on the crystal's structure and ground state.", "The gap in r²SCAN is typically 20 to 30% too narrow, by our tests."], "structure": {"cell": {"a": 9.319}, "sites": [["Sr", "8c", 0.1921, 0.1921, 0.1921], ["Al", "12d", 0.25, 0.5, 0], ["O", "24g", 0.1537, 0.1537, 0.453], ["Se", "2a", 0, 0, 0]], "relaxed_in": "r²SCAN", "starting_structure": "a calculated one from the Materials Project"}, "values": {"electron_mass_mₑ": 0.42, "electron_density_of_states_mass_mₑ": 0.42, "effective_density_of_conduction_states_at_300_K_per_cm3": 6.7e+18, "conduction_bottom_at": "Γ", "distance_to_the_next_conduction_band_eV": 1.79, "hole_mass_mₑ": 30, "hole_density_of_states_mass_mₑ": 32, "effective_density_of_valence_states_at_300_K_per_cm3": 4.6e+21, "valence_top_at": "N", "distance_to_the_next_valence_band_eV": 0.0}, "ground_state": {"method": "r²SCAN", "program": "dft", "energy_above_hull_meV_per_atom": 2, "magnetic_order": "none"}, "notes_on_the_results": {"notes": ["The valence band comes within 0.02 eV of its top at Γ too."]}, "run_times": {"this_property": ["r²SCAN single point with band energies, 4 runs (23 atoms, 3×3×3 k-mesh): from 10 s (bands at 1 k-point) to 21 s (bands at 22 k-points) on 4 vCPUs (AMD EPYC), summing to 67 s.", "r²SCAN single point with band energies, 3 runs (23 atoms, 3×3×3 k-mesh): from 14 s (bands at 58 k-points) to 42 s (bands at 320 k-points) on 16 vCPUs (AMD EPYC), summing to 86 s.", "BoltzTraP2, band interpolation and Boltzmann transport (23 atoms, 4 bands, 77 irreducible k-points): 4 s on 4 vCPUs (AMD EPYC).", "Together these used 28 vCPU-minutes."]}}